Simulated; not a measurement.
{"formula": "CaLaMgAl2Si3O12(OH)", "space_group": "P2_1/m", "property": "band gap", "method": {"name": "HSE06, without phonons or spin–orbit coupling, but for the values that name the coupling", "program": "dft"}, "notes": ["Coordinates of k are in the reciprocal axes of the conventional cell."], "structure": {"cell": {"a": 8.921, "b": 5.667, "c": 10.113, "beta": 114.45}, "sites": [["Ca", "2e", 0.2368, 0.25, 0.348], ["La", "2e", 0.4071, 0.25, 0.0741], ["Mg", "2e", 0.2922, 0.25, 0.711], ["Al", "2a", 0, 0, 0], ["Al", "2c", 0, 0, 0.5], ["H", "2e", 0.0552, 0.25, 0.8183], ["Si", "2e", 0.6643, 0.25, 0.4612], ["Si", "2e", 0.6846, 0.25, 0.7821], ["Si", "2e", 0.8178, 0.25, 0.1815], ["O", "2e", 0.0465, 0.25, 0.6253], ["O", "2e", 0.079, 0.25, 0.9226], ["O", "2e", 0.4884, 0.25, 0.3259], ["O", "2e", 0.535, 0.25, 0.8295], ["O", "2e", 0.6233, 0.25, 0.6058], ["O", "2e", 0.9367, 0.25, 0.0926], ["O", "2e", 0.9565, 0.25, 0.3519], ["O", "4f", 0.2058, 0.5114, 0.1567], ["O", "4f", 0.2347, 0.5071, 0.5352], ["O", "4f", 0.3058, 0.5246, 0.8588]], "relaxed_in": "r²SCAN", "starting_structure": "a calculated one from the Materials Project"}, "values": {"band_gap_eV": 6.92, "gap_type": "indirect", "valence_top_at": "zone-boundary point k = (0.5, 0.5, −0.5)", "conduction_bottom_at": "Γ", "least_direct_gap_eV": 7.04, "least_direct_gap_at": "Γ", "band_gap_with_spin_orbit_eV": 6.9}, "ground_state": {"method": "r²SCAN", "program": "dft", "energy_above_hull_meV_per_atom": 0, "band_gap_eV": 5.23, "magnetic_order": "none"}, "notes_on_the_results": {"notes": ["The gap with spin–orbit coupling is HSE06's, less the 0.02 eV that the coupling takes from the gap in r²SCAN on this structure."], "on_the_method": {"known_error": "In our tests on 19 crystals other than halides to which it gave over 6 eV, HSE06 missed the measured gap, mostly an edge of absorption, by 0.65 eV on average, and was usually too narrow."}}, "run_times": {"this_property": ["HSE06 single point with band energies (44 atoms, 12 k-points, bands at 6 k-points): 51 s on 16 vCPUs (AMD EPYC).", "r²SCAN+SOC single point with band energies (44 atoms, 24 k-points, with a search for the band edges over many further k-points): 51 s on 16 vCPUs (AMD EPYC).", "Together these used 27 vCPU-minutes.", "Of these, the runs added for a study of the band edges with spin–orbit coupling (methods run: r²SCAN+SOC) used 14 vCPU-minutes.", "A calculation may also rest on runs that weren't added for it."]}}